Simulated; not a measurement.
{"formula": "Ag3TaS4", "space_group": "Pmn2_1", "property": "spin–orbit splittings at the band edges", "method": {"name": "r²SCAN with spin–orbit coupling", "program": "dft", "known_error": "In our tests on 11 semiconductors with no atom heavier than tellurium, r²SCAN's split-off energies were typically 5% under the measured ones (in Carrier and Wei, arXiv:cond-mat/0403409), while its gaps are usually too narrow, and its spin splittings have had only one test against measurement (Sakano et al., arXiv:1205.3005)."}, "notes": ["The bands, and so the gap, were made self-consistent with spin–orbit coupling, with no atom moved.", "Coordinates of k are in the reciprocal axes of the conventional cell.", "The remaining notes are on the crystal's structure and ground state.", "r²SCAN puts Cu's and Ag's filled d levels too high, so such a compound's gap is typically 0.6 to 1.1 eV too narrow, and can close."], "values": {"r²SCAN_gap_without_the_coupling_eV": 1.79, "r²SCAN_gap_with_the_coupling_eV": 1.75, "valence_top_at": "zone-boundary point k = (0, 0.5, 0)", "conduction_bottom_at": "near k = (0.37, 0, 0.48)", "valence_spin_splitting_meV": 0, "valence_spin_splitting_coefficient_α_eV_Å": 0.12, "conduction_spin_splitting_meV": 8, "conduction_spin_splitting_coefficient_α_eV_Å": 0.17}, "structure": {"cell": {"a": 7.914, "b": 6.961, "c": 6.814}, "sites": [["Ag", "2a", 0, 0.1523, 0], ["Ag", "4b", 0.2487, 0.3227, 0.4922], ["Ta", "2a", 0, 0.823, 0.5134], ["S", "2a", 0, 0.1313, 0.6295], ["S", "2a", 0, 0.8251, 0.1794], ["S", "4b", 0.2378, 0.6675, 0.6234]], "relaxed_in": "r²SCAN", "starting_structure": "a calculated one from the Open Quantum Materials Database"}, "ground_state": {"method": "r²SCAN", "program": "dft", "energy_above_hull_meV_per_atom": 5, "magnetic_order": "none"}, "notes_on_the_results": {"notes": ["Without the coupling, neither edge is a threefold level that lies clear of the other bands, so no split-off energy is given.", "Spins at the valence edge: the band's two branches lie within 1 meV of each other. Near the zone-boundary point k = (0, 0.5, 0) they part by 2αk, with a linear coefficient α of 0.12 eV Å along [1 0 0] and next to nothing across it. The spins keep mostly to one axis, along [0 1 0]. Their component along it makes up 92% of their squared length, with each direction of k weighted by its splitting squared. Rashba's pattern makes up 76% of the spins' squared length, with the same weights.", "Spins at the conduction edge: the band's two branches lie 8.2 meV apart. The edge lies 0.101 Å⁻¹ from the zone-boundary point k = (0.5, 0, 0.5), where time reversal makes them meet, and 1.6 meV lower than the band there. Near that point they part by 2αk, with a linear coefficient α of 0.17 eV Å along [0 0 1] and next to nothing across it. The edge was found in a direction in which α is under 0.05 eV Å. The two branches carry next to no spin.", "The remaining notes are on the crystal's structure and ground state.", "The crystal lies 5 meV per atom above another structure of this formula, one built by analogy with a form of Cu₃TaS₄, in space group P-43m."]}, "run_times": {"this_property": ["r²SCAN+SOC single point with band energies (16 atoms, 36 k-points, with a search for the band edges over many further k-points): 72 s on 16 vCPUs (AMD EPYC)."]}}